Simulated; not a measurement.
{"title": "First ligand exchange, on hydroxylated α-Al₂O₃(0001), with 15.3 bridging OH per nm²: SiH₂Cl₂ binds at O–H and loses Cl as HCl", "sort": "first ligand exchange", "process": "Steps of this sort occur in a precursor's half-cycle of atomic layer deposition. These molecules and this surface are one of many combinations that were calculated for comparison, and need not be a working process.", "equation": "O–H* + SiH₂Cl₂ → O–SiH₂Cl* + HCl", "notation": "A star marks what is bound to the surface.", "surface": "hydroxylated α-Al₂O₃(0001), with 15.3 bridging OH per nm²", "molecules": ["SiH₂Cl₂, dichlorosilane (DCS)", "HCl, hydrogen chloride"], "series": [{"series": "on several surfaces: SiH₂Cl₂ binds at X–H and loses Cl as HCl", "what_changes": "the surface", "here": "hydroxylated α-Al₂O₃(0001), with 15.3 bridging OH per nm²"}, {"series": "on hydroxylated α-Al₂O₃(0001), with 15.3 bridging OH per nm²: SiH₂L₂ binds at O–H and loses L as HL", "what_changes": "the ligand L", "here": "Cl"}, {"series": "on hydroxylated α-Al₂O₃(0001), with 15.3 bridging OH per nm²: a precursor of Si binds at O–H and loses Cl as HCl", "what_changes": "the rest of the precursor", "here": "SiH₂Cl₂"}, {"series": "on hydroxylated α-Al₂O₃(0001), with 15.3 bridging OH per nm²: SiH₂Cl₂ loses one Cl after another, the first as it arrives from the gas", "what_changes": "the number of ligands already lost", "here": 0}], "method": {"slab": "The slab was cut from the bulk crystal, with 4 Al–O₃–Al layers, of which the lowest is held. Each outer Al was replaced by three H. Its back is bare and relaxed. The cell has r²SCAN+rVV10's own lattice constants. For this record DFT relaxed all but the 35 held atoms of the slab's 154 (Al₄₉H₂₁O₈₄), in a periodic cell of 12.58 by 12.58 Å at 120° (1.37 nm²) that is 25 Å high.", "dft": "Plane-wave PAW DFT in our DFT code, with a cutoff of 540 eV (around which the plane waves fade out), the Γ point alone, Gaussian smearing of 0.01 eV and a dipole correction. Each gas is one molecule in a box, at the same cutoff. Structures were converged on r²SCAN+rVV10's own forces, to 0.03 eV/Å unless a doubt says otherwise, by our optimiser, in which a learned potential only chooses the next point. Each energy is then a single point with a search for lower electronic states, magnetic ones included. The values in HSE06-D3(BJ), rev-vdW-DF2, RPBE and ωB97M-V are such single points on r²SCAN+rVV10's structures, and not those methods' own minima or saddles. RPBE has no dispersion term, so can put a state that dispersion binds, as it does a large adsorbed molecule, far too high.", "search": "Paths were searched with the potential PET-MAD (PET-MAD-S 1.6, learned from r²SCAN without spin), with D3(BJ) added. From 18 choices of reacting atoms it relaxed 276 poses with the bonds half made, tried to climb from 38 of them to saddles, and drove the bonds from 20 other starts, and found 45 paths, repeats included. The choices were of these sorts: at an OH bonded to two Al, with that group's own hydrogen; at an OH bonded to two Al, with the proton of a neighbour, an OH bonded to two Al. A second learned potential made 176 further searches for saddles and relaxed 200 poses of the adsorbed gas. 8 of the lowest paths were then tried in DFT. The record gives one that runs downhill from the gas if there is one, and otherwise the lowest, preferring those without side reactions. Each saddle has a negative curvature in DFT, and was followed down on both sides. A lower path, or another reaction altogether, may exist. Any barrier between the gas and the path's start wasn't searched for in DFT.", "zero_point_terms": "They are harmonic, from the vibrations of 12 atoms at and around the reacting bonds, with all the others held. Each is for r²SCAN+rVV10's own states, and needn't suit a method whose value is between others.", "warnings": "The optimiser's points go through the program's interface for dynamics, which can warn of a trajectory's energy whenever the search jumps to an unrelated structure. A real change of electronic state at a given structure shows against its single point, and is then listed as a doubt."}, "known_errors": ["This sort of step missed our check against measurements. Against 4 measured apparent activation energies, of silanes with silica's OH and of water with Al–CH₃, with zero-point terms added, r²SCAN+rVV10 was off by 0.27 eV on average (31% of their mean size), and too low in 2. On the same structures the error was 0.26 eV (30%) in HSE06-D3(BJ), 0.28 eV (33%) in rev-vdW-DF2, 0.48 eV (56%) in RPBE. Of 5 differences over 0.3 eV between those cases, r²SCAN+rVV10 had the right sign in 3, and was off by 0.45 eV (55%) on average. One reference was measured in supercritical CO₂, and one is our slope through two measured rates. No barrier of a metal precursor, or on a nitride, was checked. As a rough test of energies, one molecule's ligand exchanges in r²SCAN+rVV10 released this share of a whole cycle's measured heat, which includes the film's condensation: 72% for Al₂O₃.", "In 97 random steps of this kind, searched with one potential, a second search with twice the tries found a path more than 0.1 eV lower, or one with no barrier, in 16, where barriers averaged 0.9 eV. Three slower ones hadn't ended, and neither search can find a mechanism that wasn't among its routes.", "On our structures, mostly of non-metals, VASP's single points repeated 133 of r²SCAN+rVV10's barriers to 0.008 eV on average (1% of their mean size), and 159 reaction energies to 0.012 eV (1%). A finer k-mesh moved such values by under 0.01 eV on average (under 1%), and by 0.17 eV at most.", "Energies are electronic ones, extrapolated to no smearing, with no zero-point, thermal or entropy terms and no spin–orbit coupling. They hold for this slab and coverage, and the slab's size wasn't varied for this case."], "doubts": ["Some of these results are doubtful; see the notes after them."], "reacting_bonds": {"site_and_mechanism": "at an OH bonded to two Al, with the proton of a neighbour, an OH bonded to two Al", "bonds_to_form": ["H135–Cl158", "Si155–O128"], "bonds_to_break": ["O114–H135", "Si155–Cl158"]}, "outcome": "Three saddles were found on the path. The path's largest rise is from intermediate 1 to the products apart.", "values": [{"quantity": "barrier", "definition": "The energy of saddle 3 less that of intermediate 1. It's the path's largest rise from a minimum to a later saddle. In RPBE, another of the path's saddles or minima gives a larger value, which is the one given.", "eV": {"r²SCAN+rVV10": 0.32, "HSE06-D3(BJ)": 0.34, "rev-vdW-DF2": 0.31, "RPBE": 0.87, "ωB97M-V": 0.41}, "agreement": "The slab's 4 methods with dispersion span 0.10 eV, or 31% of r²SCAN+rVV10's value.", "zero_point_term_to_add_eV": {"r²SCAN+rVV10": -0.13}}, {"quantity": "saddle's energy from the gas", "definition": "The energy of saddle 3 less that of the reactants apart. It's negative where the saddle lies below the gas's level.", "eV": {"r²SCAN+rVV10": -0.24, "HSE06-D3(BJ)": -0.39, "rev-vdW-DF2": -0.2, "RPBE": 1.04, "ωB97M-V": -0.14}, "agreement": "The slab's 4 methods with dispersion agree on the sign, and span 0.25 eV, or 104% of r²SCAN+rVV10's value. RPBE, without dispersion, has the opposite sign to r²SCAN+rVV10.", "zero_point_term_to_add_eV": {"r²SCAN+rVV10": -0.11}}, {"quantity": "reverse barrier, out of an earlier well", "definition": "The energy of saddle 1 less that of intermediate 1. It's the largest such rise on the way back from the path's end. Intermediate 1 comes before the step's own change is complete, and from the path's end back to it the largest rise is only 0.09 eV in r²SCAN+rVV10.", "eV": {"r²SCAN+rVV10": 0.27, "HSE06-D3(BJ)": 0.29, "rev-vdW-DF2": 0.29, "RPBE": 0.16, "ωB97M-V": 0.24}, "agreement": "The slab's 4 methods with dispersion span 0.05 eV, or 19% of r²SCAN+rVV10's value.", "zero_point_term_to_add_eV": {"r²SCAN+rVV10": 0.02}}, {"quantity": "largest rise", "definition": "Each method's own largest rise from one state to a later one, between the reactants and the products, among the states that it calculated. In r²SCAN+rVV10 it's from intermediate 1 to the products apart.", "eV": {"r²SCAN+rVV10": 0.67, "HSE06-D3(BJ)": 0.67, "rev-vdW-DF2": 0.62, "RPBE": 1.04, "ωB97M-V": 0.6}, "agreement": "The slab's 4 methods with dispersion span 0.07 eV, or 10% of r²SCAN+rVV10's value.", "zero_point_term_to_add_eV": {"r²SCAN+rVV10": -0.14}}, {"quantity": "adsorption energy", "definition": "The energy of intermediate 1 less that of the reactants apart. It's negative where the gas binds. In that state O128–Si155 formed already, though none of the step's bonds has parted. The value includes a change of the surface's own, in which Al100–O128 parted. Only places near the reacting sites were searched.", "eV": {"r²SCAN+rVV10": -0.57, "HSE06-D3(BJ)": -0.74, "rev-vdW-DF2": -0.52, "RPBE": 0.47, "ωB97M-V": -0.55}, "agreement": "The slab's 4 methods with dispersion agree on the sign, and span 0.22 eV, or 39% of r²SCAN+rVV10's value. RPBE, without dispersion, has the opposite sign to r²SCAN+rVV10.", "zero_point_term_to_add_eV": {"r²SCAN+rVV10": 0.02}}, {"quantity": "reaction energy", "definition": "The energy of the products apart less that of the reactants apart. It's negative where the step releases energy. The surface after was relaxed from this path's end, and may not be in its lowest form.", "eV": {"r²SCAN+rVV10": 0.1, "HSE06-D3(BJ)": -0.07, "rev-vdW-DF2": 0.1, "RPBE": 0.8, "ωB97M-V": 0.06}, "agreement": "The slab's 4 methods with dispersion disagree on the sign, and span 0.17 eV. RPBE, without dispersion, has the same sign as r²SCAN+rVV10.", "zero_point_term_to_add_eV": {"r²SCAN+rVV10": -0.11}}, {"quantity": "reaction energy to the lowest product found", "definition": "The same equation's energy, to the lowest product of a separate search over sites and conformers, which a learned potential proposed and DFT relaxed. No path to that product was calculated. This case's series take this value. Its route or site, before it relaxed: at an OH bonded to two Al, with that group's own hydrogen. In it O114 is bonded to Si155, Al110 and Al100; Si155 is bonded to H156, H157, O114 and Cl159.", "eV": {"r²SCAN+rVV10": -0.42, "HSE06-D3(BJ)": -0.52, "rev-vdW-DF2": -0.38, "RPBE": 0.22, "ωB97M-V": -0.48}, "agreement": "The slab's 4 methods with dispersion agree on the sign, and span 0.14 eV, or 33% of r²SCAN+rVV10's value. RPBE, without dispersion, has the opposite sign to r²SCAN+rVV10."}, {"quantity": "reaction energy before anything leaves", "definition": "The energy of the path's end less that of the reactants apart.", "eV": {"r²SCAN+rVV10": -0.27, "HSE06-D3(BJ)": -0.44, "rev-vdW-DF2": -0.23, "RPBE": 0.92, "ωB97M-V": -0.26}, "agreement": "The slab's 4 methods with dispersion agree on the sign, and span 0.21 eV, or 78% of r²SCAN+rVV10's value. RPBE, without dispersion, has the opposite sign to r²SCAN+rVV10.", "zero_point_term_to_add_eV": {"r²SCAN+rVV10": -0.06}}, {"quantity": "desorption energy of what leaves", "definition": "The energy of the products apart less that of the path's end. It includes the surface's relaxation afterwards, and no barrier to it was searched for.", "eV": {"r²SCAN+rVV10": 0.37, "HSE06-D3(BJ)": 0.37, "rev-vdW-DF2": 0.33, "RPBE": -0.12, "ωB97M-V": 0.32}, "agreement": "The slab's 4 methods with dispersion agree on the sign, and span 0.05 eV, or 14% of r²SCAN+rVV10's value. RPBE, without dispersion, has the opposite sign to r²SCAN+rVV10.", "zero_point_term_to_add_eV": {"r²SCAN+rVV10": -0.05}}], "rate_constants": {"about": "log₁₀ of rates in s⁻¹ over one saddle at one site, by harmonic transition-state theory. Each takes its method's energies, and r²SCAN+rVV10's quantum vibrations of the atoms that the zero-point terms cover, with those under 50 cm⁻¹ raised to that. The spread is that of the methods with dispersion. It isn't the whole error, since tunnelling, other paths, anharmonic motion and the other atoms' entropy are left out. None is given where a barrier is too low for the theory, or from a molecule that the method binds by under 3kT. They haven't been checked against measurements, and aren't rates of growth or etching.", "tables": [{"of": "From the gas over saddle 3. It's for a free site and an ideal gas at 1 Torr, and holds while adsorbed molecules mostly desorb again. None is given where they would mostly fill the site. The products lie above this saddle, so the whole step can be far slower.", "rates": [{"celsius": 100, "log10_per_second": {"r²SCAN+rVV10": 4.6, "HSE06-D3(BJ)": null, "rev-vdW-DF2": 4.0, "RPBE": -12.7, "ωB97M-V": 3.1}}, {"celsius": 200, "log10_per_second": {"r²SCAN+rVV10": 3.7, "HSE06-D3(BJ)": null, "rev-vdW-DF2": 3.2, "RPBE": -10.0, "ωB97M-V": 2.5}}, {"celsius": 300, "log10_per_second": {"r²SCAN+rVV10": 3.1, "HSE06-D3(BJ)": 4.4, "rev-vdW-DF2": 2.7, "RPBE": -8.2, "ωB97M-V": 2.1}, "spread_in_decades": 2.3}, {"celsius": 400, "log10_per_second": {"r²SCAN+rVV10": 2.7, "HSE06-D3(BJ)": 3.8, "rev-vdW-DF2": 2.4, "RPBE": -6.9, "ωB97M-V": 1.9}, "spread_in_decades": 1.9}]}, {"of": "From intermediate 1 over saddle 3. The molecule can desorb instead, so this doesn't rank gases by how readily they react. In RPBE another saddle or minimum gives a larger rise, so there the step is probably slower. The products lie above this saddle, so the whole step can be far slower.", "rates": [{"celsius": 100, "log10_per_second": {"r²SCAN+rVV10": 9.6, "HSE06-D3(BJ)": 9.3, "rev-vdW-DF2": 9.7, "RPBE": null, "ωB97M-V": 8.4}, "spread_in_decades": 1.3}, {"celsius": 200, "log10_per_second": {"r²SCAN+rVV10": 10.1, "HSE06-D3(BJ)": 9.9, "rev-vdW-DF2": 10.2, "RPBE": null, "ωB97M-V": 9.2}, "spread_in_decades": 1.0}, {"celsius": 300, "log10_per_second": {"r²SCAN+rVV10": 10.4, "HSE06-D3(BJ)": 10.3, "rev-vdW-DF2": 10.5, "RPBE": null, "ωB97M-V": 9.7}, "spread_in_decades": 0.8}, {"celsius": 400, "log10_per_second": {"r²SCAN+rVV10": 10.7, "HSE06-D3(BJ)": 10.5, "rev-vdW-DF2": 10.7, "RPBE": null, "ωB97M-V": 10.0}, "spread_in_decades": 0.7}]}, {"of": "Backwards from intermediate 1 over saddle 1.", "rates": [{"celsius": 100, "log10_per_second": {"r²SCAN+rVV10": 8.6, "HSE06-D3(BJ)": 8.4, "rev-vdW-DF2": 8.3, "RPBE": 10.1, "ωB97M-V": 9.1}, "spread_in_decades": 0.8}, {"celsius": 200, "log10_per_second": {"r²SCAN+rVV10": 9.5, "HSE06-D3(BJ)": 9.3, "rev-vdW-DF2": 9.2, "RPBE": 10.6, "ωB97M-V": 9.9}, "spread_in_decades": 0.7}, {"celsius": 300, "log10_per_second": {"r²SCAN+rVV10": 10.0, "HSE06-D3(BJ)": 9.9, "rev-vdW-DF2": 9.8, "RPBE": 11.0, "ωB97M-V": 10.3}, "spread_in_decades": 0.5}, {"celsius": 400, "log10_per_second": {"r²SCAN+rVV10": 10.4, "HSE06-D3(BJ)": 10.3, "rev-vdW-DF2": 10.2, "RPBE": 11.2, "ωB97M-V": 10.7}, "spread_in_decades": 0.5}]}]}, "states": {"about": "All of these are r²SCAN+rVV10's, unless a key names another method. An atom's number is its place in the cell, and a bonded neighbour is any atom within about 1.3 times the sum of the covalent radii, which at a saddle can be a mere contact. Energies count from the surface before the step, with any arriving gas far away. An imaginary wavenumber is from DFT's curvature along a direction that the optimiser's model gave, so its size is a lower limit. Stiff vibrations are the harmonic ones above 1300 cm⁻¹, of the atoms around the reacting bonds alone. A slab's gap and edges are those of the whole thin slab at its k-points, surface states and underside included, so they aren't the material's own. Where a molecule has no bound empty level, its LUMO is a state of its box. The dipole is the whole cell's, and is positive where its positive end is on top.", "in_order": [{"state": "the surface before the step", "is": "a minimum", "lengths_Å": {"O114–H135": 0.96}, "stiff_vibrations_per_cm": [3615, 3837], "bonded_neighbours_Å": {"O114": "H135 0.96, Al110 1.83, Al100 1.94", "O128": "H151 0.97, Al109 1.82, Al100 1.93", "H135": "O114 0.96"}, "bader_charges_e": {"O114": -1.43, "O128": -1.5, "H135": 0.57}, "gap_eV": {"r²SCAN+rVV10": 5.0, "HSE06-D3(BJ)": 5.69}, "band_edges_from_the_vacuum_eV": {"r²SCAN+rVV10": {"highest_filled": -5.57, "lowest_empty": -0.57}, "HSE06-D3(BJ)": {"highest_filled": -6.32, "lowest_empty": -0.63}}, "dipole_e_Å": 0.84}, {"state": "the arriving gas", "is": "a molecule of SiH₂Cl₂", "lengths_Å": {"Si155–Cl158": 2.04}, "stiff_vibrations_per_cm": [2266, 2280], "bonded_neighbours_Å": {"Si155": "H156 1.47, H157 1.47, Cl158 2.04, Cl159 2.04", "Cl158": "Si155 2.04"}, "bader_charges_e": {"Si155": 2.91, "Cl158": -0.78}, "homo_lumo_gap_eV": {"r²SCAN+rVV10": 7.38, "HSE06-D3(BJ)": 8.02}}, {"state": "the path's start", "is": "a minimum", "energy_eV": -0.48, "lengths_Å": {"H135–Cl158": 2.48, "Si155–O128": 2.86, "O114–H135": 0.96, "Si155–Cl158": 2.06}, "stiff_vibrations_per_cm": [2292, 2321, 3578, 3834], "bonded_neighbours_Å": {"O114": "H135 0.96, Al110 1.82, Al100 1.92", "O128": "H151 0.97, Al109 1.83, Al100 1.95", "H135": "O114 0.96", "Si155": "H156 1.47, H157 1.47, Cl159 2.06, Cl158 2.06", "Cl158": "Si155 2.06"}, "bader_charges_e": {"O114": -1.45, "O128": -1.49, "H135": 0.57, "Si155": 2.9, "Cl158": -0.78, "sum over the atoms from the gas": -0.01}, "gap_eV": {"r²SCAN+rVV10": 4.89, "HSE06-D3(BJ)": 5.77}, "dipole_e_Å": 0.5}, {"state": "saddle 1", "is": "a saddle", "energy_eV": -0.29, "lengths_Å": {"H135–Cl158": 2.33, "Si155–O128": 2.0, "O114–H135": 0.96, "Si155–Cl158": 2.11}, "angles_deg": {"O114–H135–Cl158": 158, "Si155–Cl158–H135": 84, "Cl158–Si155–O128": 103}, "imaginary_wavenumber_per_cm": 72, "stiff_vibrations_per_cm": [2246, 2314, 3385, 3775], "bonded_neighbours_Å": {"O114": "H135 0.96, Al110 1.81, Al100 1.89", "O128": "H151 0.99, Al109 1.91, Al100 2.14, Si155 2.00", "H135": "O114 0.96", "Si155": "H157 1.47, H156 1.47, O128 2.00, Cl158 2.11, Cl159 2.16", "Cl158": "Si155 2.11"}, "bader_charges_e": {"O114": -1.47, "O128": -1.52, "H135": 0.59, "Si155": 2.93, "Cl158": -0.78}, "gap_eV": {"r²SCAN+rVV10": 5.41, "HSE06-D3(BJ)": 6.22}, "dipole_e_Å": -0.1}, {"state": "intermediate 1", "is": "a minimum", "energy_eV": -0.57, "lengths_Å": {"H135–Cl158": 2.16, "Si155–O128": 1.74, "O114–H135": 0.97, "Si155–Cl158": 2.3}, "stiff_vibrations_per_cm": [1343, 2199, 2272, 3189, 3659], "bonded_neighbours_Å": {"O114": "H135 0.97, Al110 1.80, Al100 1.86", "O128": "H151 1.00, Si155 1.74, Al109 1.99", "H135": "O114 0.97", "Si155": "H157 1.47, H156 1.47, O128 1.74, Cl159 2.25, Cl158 2.30", "Cl158": "Si155 2.30"}, "bader_charges_e": {"O114": -1.5, "O128": -1.55, "H135": 0.61, "Si155": 2.93, "Cl158": -0.76}, "gap_eV": {"r²SCAN+rVV10": 5.44, "HSE06-D3(BJ)": 6.26}, "dipole_e_Å": -0.09, "other_bonds_since_the_reactants": "Al100–O128 parted"}, {"state": "saddle 2", "is": "a saddle", "energy_eV": -0.39, "lengths_Å": {"H135–Cl158": 1.9, "Si155–O128": 1.68, "O114–H135": 1.0, "Si155–Cl158": 3.4}, "angles_deg": {"O114–H135–Cl158": 172, "Si155–Cl158–H135": 60, "Cl158–Si155–O128": 112}, "imaginary_wavenumber_per_cm": 38, "stiff_vibrations_per_cm": [1429, 2330, 2372, 2621, 3019], "bonded_neighbours_Å": {"O114": "H135 1.00, Al110 1.77, Al100 1.83", "O128": "H151 1.03, Si155 1.68, Al109 1.96", "H135": "O114 1.00", "Si155": "H157 1.46, H156 1.46, O128 1.68, Cl159 2.09", "Cl158": "none"}, "bader_charges_e": {"O114": -1.55, "O128": -1.57, "H135": 0.62, "Si155": 2.97, "Cl158": -0.79}, "gap_eV": {"r²SCAN+rVV10": 4.57, "HSE06-D3(BJ)": 5.21}, "dipole_e_Å": -0.22, "other_bonds_since_the_reactants": "Al100–O128 parted"}, {"state": "intermediate 2", "is": "a minimum", "energy_eV": -0.48, "lengths_Å": {"H135–Cl158": 2.13, "Si155–O128": 1.67, "O114–H135": 0.98, "Si155–Cl158": 3.9}, "other_bonds_since_the_reactants": "Al100–O128 parted"}, {"state": "saddle 3", "is": "a saddle", "energy_eV": -0.24, "lengths_Å": {"H135–Cl158": 1.44, "Si155–O128": 1.74, "O114–H135": 1.41, "Si155–Cl158": 3.29}, "angles_deg": {"O114–H135–Cl158": 169, "Si155–Cl158–H135": 39, "Cl158–Si155–O128": 142}, "imaginary_wavenumber_per_cm": 251, "stiff_vibrations_per_cm": [1409, 2240, 2265, 2600], "bonded_neighbours_Å": {"O114": "Si155 1.81, Al110 1.89, Al100 2.05", "O128": "H151 1.03, Si155 1.74, Al109 1.93, Al100 2.15", "H135": "Cl158 1.44", "Si155": "H156 1.47, H157 1.47, O128 1.74, O114 1.81, Cl159 2.34", "Cl158": "H135 1.44"}, "bader_charges_e": {"O114": -1.61, "O128": -1.58, "H135": 0.47, "Si155": 3.02, "Cl158": -0.57}, "gap_eV": {"r²SCAN+rVV10": 5.46, "HSE06-D3(BJ)": 6.12}, "dipole_e_Å": -0.37, "other_bonds_since_the_reactants": "O114–Si155 formed"}, {"state": "the path's end", "is": "a minimum", "energy_eV": -0.27, "lengths_Å": {"H135–Cl158": 1.32, "Si155–O128": 1.76, "O114–H135": 1.88, "Si155–Cl158": 3.48}, "stiff_vibrations_per_cm": [1396, 2208, 2230, 2439, 2686], "bonded_neighbours_Å": {"O114": "Si155 1.76, Al110 1.86, Al100 1.98", "O128": "H151 1.02, Si155 1.76, Al109 1.92, Al100 2.15", "H135": "Cl158 1.32", "Si155": "H156 1.47, H157 1.48, O114 1.76, O128 1.76, Cl159 2.37", "Cl158": "H135 1.32"}, "bader_charges_e": {"O114": -1.67, "O128": -1.58, "H135": 0.38, "Si155": 3.02, "Cl158": -0.4}, "gap_eV": {"r²SCAN+rVV10": 5.39, "HSE06-D3(BJ)": 6.03}, "dipole_e_Å": -0.25, "other_bonds_since_the_reactants": "O114–Si155 formed"}, {"state": "the surface after the step", "is": "a minimum", "lengths_Å": {"Si155–O128": 1.82}, "stiff_vibrations_per_cm": [1345, 2172, 2182, 2984], "bonded_neighbours_Å": {"O114": "Si155 1.72, Al110 1.83, Al100 1.91", "O128": "H151 1.01, Si155 1.82, Al109 1.92, Al100 2.13", "Si155": "H156 1.48, H157 1.49, O114 1.72, O128 1.82, Cl159 2.33"}, "bader_charges_e": {"O114": -1.7, "O128": -1.56, "Si155": 3.02}, "gap_eV": {"r²SCAN+rVV10": 5.41, "HSE06-D3(BJ)": 6.05}, "band_edges_from_the_vacuum_eV": {"r²SCAN+rVV10": {"highest_filled": -6.66, "lowest_empty": -1.24}, "HSE06-D3(BJ)": {"highest_filled": -7.25, "lowest_empty": -1.2}}, "dipole_e_Å": -0.02, "other_bonds_since_the_reactants": "O114–Si155 formed"}, {"state": "the leaving gas", "is": "a molecule of HCl", "lengths_Å": {"H135–Cl158": 1.28}, "stiff_vibrations_per_cm": [2969], "bonded_neighbours_Å": {"H135": "Cl158 1.28", "Cl158": "H135 1.28"}, "bader_charges_e": {"H135": 0.29, "Cl158": -0.29}, "homo_lumo_gap_eV": {"r²SCAN+rVV10": 7.77, "HSE06-D3(BJ)": 8.29}}]}, "structures": {"about": "Positions in Å of the reacting groups and the atoms that hold them, with the vacuum along +z. The slab is periodic in its plane, so two bonded atoms may be printed a cell apart. The minima and saddles are r²SCAN+rVV10's.", "the path's start": "Al100 1.79 5.19 11.39; Al109 3.58 3.13 11.72; Al110 2.67 7.80 11.72; O114 1.53 6.68 12.58; O128 3.18 4.66 12.65; H135 1.79 6.45 13.47; H151 3.92 5.29 12.62; Si155 3.57 4.53 15.48; H156 4.42 5.53 14.83; H157 3.56 3.17 14.93; Cl158 1.64 5.25 15.64; Cl159 4.27 4.34 17.41", "saddle 1": "Al100 1.74 5.20 11.37; Al109 3.59 3.10 11.72; Al110 2.68 7.80 11.72; O114 1.54 6.66 12.56; O128 3.27 4.66 12.76; H135 1.65 6.50 13.50; H151 3.95 5.35 12.57; Si155 3.51 4.55 14.75; H156 4.28 5.78 14.54; H157 3.21 3.13 14.56; Cl158 1.67 5.29 15.48; Cl159 4.75 4.05 16.44", "saddle 2": "Al100 1.69 5.25 11.31; Al109 3.61 3.07 11.71; Al110 2.72 7.79 11.73; O114 1.69 6.59 12.55; O128 3.51 4.62 12.91; H135 1.25 6.68 13.44; H151 4.41 5.08 12.72; Si155 3.19 4.76 14.55; H156 3.36 6.15 14.97; H157 1.97 4.04 14.88; Cl158 0.39 6.60 15.13; Cl159 4.73 3.72 15.52", "saddle 3": "Al100 1.76 5.20 11.31; Al109 3.60 3.07 11.69; Al110 2.70 7.78 11.77; O114 1.82 6.53 12.87; O128 3.40 4.75 12.63; H135 1.02 7.09 13.89; H151 4.36 5.10 12.49; Si155 2.83 5.60 14.04; H156 3.32 6.77 14.78; H157 1.77 4.83 14.72; Cl158 0.39 7.53 15.11; Cl159 4.45 4.38 15.21", "the path's end": "Al100 1.76 5.21 11.31; Al109 3.59 3.07 11.69; Al110 2.69 7.77 11.77; O114 1.79 6.51 12.80; O128 3.39 4.74 12.63; H135 0.83 7.30 14.21; H151 4.34 5.09 12.49; Si155 2.77 5.67 13.99; H156 3.19 6.86 14.77; H157 1.75 4.87 14.70; Cl158 0.27 7.68 15.34; Cl159 4.47 4.54 15.21"}, "notes_on_the_results": {"doubts": ["This path's product lies 0.5 eV above the lowest that was found in r²SCAN+rVV10, so the rise to it is this path's alone, and the step's may be far lower."]}, "run_times": ["search for the step's paths with the learned potential PET-MAD and D3(BJ) (159 atoms): 11,027 s on 16 vCPUs (AMD EPYC).", "first guesses at the step's saddles with the learned potential PET-MAD and D3(BJ) (159 atoms): 553 s on 16 vCPUs (Intel Xeon).", "searches for saddles and their ends with a learned potential, and not DFT, 3 runs (159 atoms): 31 to 417 s each on one shared H100.", "turning groups about their bonds, with no energies: 3 s on 4 vCPUs (AMD EPYC).", "relaxations with a learned potential, and not DFT, 2 runs (157 to 159 atoms): 20 to 43 s each on one shared H100.", "checks of the proposed structures with the learned potential PET-MAD and D3(BJ), 2 runs (159 atoms): 39 to 235 s each on 8 vCPUs (AMD EPYC).", "r²SCAN+rVV10 relaxation in our DFT code, with the learned potential PET-MAD choosing the steps, 10 runs (154 to 159 atoms): 34 to 65 s each on 16 vCPUs (AMD EPYC).", "r²SCAN+rVV10 single point in our DFT code, with a search for lower electronic states, 17 runs (154 to 159 atoms): 48 to 82 s each on 16 vCPUs (AMD EPYC).", "r²SCAN+rVV10 relaxation of a molecule in our DFT code, with the learned potential PET-MAD choosing the steps, 2 runs (2 to 5 atoms): 16 to 17 s each on 8 vCPUs (AMD EPYC).", "r²SCAN+rVV10 single point of a molecule in our DFT code, with a search for lower electronic states, 2 runs (2 to 5 atoms): 18 to 23 s each on 8 vCPUs (AMD EPYC).", "r²SCAN+rVV10 search for saddles and their ends in our DFT code, with the learned potential PET-MAD choosing the steps (159 atoms): 2,050 s on 16 vCPUs (AMD EPYC).", "search for the lowest product with the learned potential PET-MAD and D3(BJ) (159 atoms): 715 s on 16 vCPUs (AMD EPYC).", "rev-vdW-DF2 single point in our DFT code, with a search for lower electronic states, 2 runs (154 to 157 atoms): 30 to 59 s each on 16 vCPUs (AMD EPYC).", "RPBE single point in our DFT code, with a search for lower electronic states, 2 runs (154 to 157 atoms): 27 to 35 s each on 16 vCPUs (AMD EPYC).", "HSE06-D3(BJ) single point in our DFT code, with a search for lower electronic states (157 atoms): 15 s on one H200.", "ωB97M-V single point in our DFT code, with a search for lower electronic states, 2 runs (154 to 157 atoms): 21 to 24 s each on one H200.", "rev-vdW-DF2 single point of a molecule in our DFT code, with a search for lower electronic states, 2 runs (2 to 5 atoms): 14 to 19 s each on 8 vCPUs (AMD EPYC).", "RPBE single point of a molecule in our DFT code, with a search for lower electronic states, 2 runs (2 to 5 atoms): 8 to 10 s each on 8 vCPUs (AMD EPYC).", "HSE06-D3(BJ) single point of a molecule in our DFT code, with a search for lower electronic states, 2 runs (2 to 5 atoms): 15 to 29 s each on 8 vCPUs (AMD EPYC).", "ωB97M-V single point of a molecule in our DFT code, with a search for lower electronic states, 2 runs (2 to 5 atoms): 39 to 46 s each on 8 vCPUs (AMD EPYC).", "HSE06-D3(BJ) single point in our DFT code, with a search for lower electronic states (154 atoms): 18 s on one H100.", "rev-vdW-DF2 single points on 7 structures in our DFT code, with a search for lower electronic states (159 atoms): 345 s on 16 vCPUs (AMD EPYC).", "RPBE single points on 7 structures in our DFT code, with a search for lower electronic states (159 atoms): 260 s on 16 vCPUs (AMD EPYC).", "HSE06-D3(BJ) single points on 7 structures in our DFT code, with a search for lower electronic states (159 atoms): 105 s on one H200.", "ωB97M-V single points on 7 structures in our DFT code, with a search for lower electronic states (159 atoms): 151 s on one H200.", "r²SCAN+rVV10 force constants by finite differences in our DFT code, 8 runs (154 to 159 atoms): 297 to 719 s each on 16 vCPUs (AMD EPYC).", "r²SCAN+rVV10 force constants by finite differences in our DFT code, 2 runs (2 to 5 atoms): 34 to 102 s each on 8 vCPUs (AMD EPYC)."]}